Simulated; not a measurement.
{"formula": "Pr2Zr2O7", "space_group": "Fd-3m", "property": "relaxed structure and formation energy", "method": {"name": "r²SCAN", "program": "our DFT code", "known_error": "On compounds of trivalent lanthanides with 4f in the core in our tests, it missed measured volumes by 1.5% and five formation enthalpies by 0.1 eV per atom on average. Its competing phases and elements may have used any of our builds. Put on one zero, their energies agreed within 0.13 meV per atom in nine of ten, but about one magnetic run in fifty ended in another state."}, "notes": ["A learned potential took the relaxation's first steps, and DFT finished it. No distortion of lower symmetry was looked for, except any that an order of spins or orbitals brings, so the crystal may be unstable against one.", "The hull is built from a list of measured and predicted phases of these elements, in the same method. Most of those were relaxed by a learned potential and then loosely by DFT, which in a few left the potential's cell as it was.", "A label such as O1 counts that element's sites, in the structure's order.", "The formation energy is relative to double hcp Pr, ω-Zr (lower in r²SCAN than its usual form) and O₂ molecules.", "Our list of phases has no other structure of this formula, so none was compared.", "Pr is calculated as trivalent, with its 4f electrons held in the core, so their moment and levels are left out. Its PAW file is pslibrary's, regenerated with an added f projector that was set by agreement with VASP.", "Holding 4f in the core leaves false steps in formation energy from one lanthanide to the next. In our tests against measurement, and relative to La₂O₃, the sesquioxides in plain r²SCAN are bound too weakly by 0.4 eV for each Pr, 0.25 for Nd and 0.1 for Sm, and too strongly by up to 0.1 for Tb to Er and 0.2 for Tm. Gd's and Lu's, with 4f in the valence, are 0.15 and 0.2 too weak on that scale. The steps are smaller in alloys. The energy above the hull mostly cancels these steps. A frozen 4f shell overstates the lanthanides' contraction. In our r²SCAN tests against measured cells, insulators' volumes were typically 2% too large with Pr or Nd and 1 to 2% too small with Dy to Tm, against 0.5% too large with Y, La or Lu. Pr's filled 4f level can really lie above the anions' bands, and narrow the gap greatly. Pr₂O₃'s measured optical gap is 3.9 eV (quoted by Boust et al., arXiv:2110.00400), while in our test HSE06 gave 5.3 with Pr's 4f shell frozen.", "The gap in r²SCAN is usually too narrow, unless a real 4f level lies inside it."], "structure": {"origin_choice": 2, "cell": {"a": 10.764}, "sites": [["Pr", "16c", 0, 0, 0], ["Zr", "16d", 0.5, 0.5, 0.5], ["O", "8a", 0.125, 0.125, 0.125], ["O", "48f", 0.4171, 0.125, 0.125]], "relaxed_in": "r²SCAN", "before_relaxation": {"source": "a calculated one from the Materials Project", "space_group": "Fd-3m", "origin_choice": 2, "cell": {"a": 10.754}, "sites": [["Pr", "16c", 0, 0, 0], ["Zr", "16d", 0.5, 0.5, 0.5], ["O", "8a", 0.125, 0.125, 0.125], ["O", "48f", 0.4166, 0.125, 0.125]]}}, "values": {"formation_energy_eV_per_atom": -3.727, "energy_above_hull_meV_per_atom": 0, "band_gap_eV": 4.26, "gap_is_direct": false, "least_direct_gap_eV": 4.28, "density_g_per_cm3": 6.14, "volume_Å3_per_atom": 14.17, "magnetic_order_without_4f_moments": "none", "dimensions_of_bonding": 3, "is_polar": false, "nearest_neighbours_Å": {"Zr–O": 2.1, "Pr–O": 2.33}, "neighbours": {"Pr": "8 O (2 at 2.33 and 6 at 2.62 Å, the nearest two 180° apart)", "Zr": "6 O at 2.10 Å [ZrO₆ octahedron, angles 82 to 98°]", "O1": "4 Pr at 2.33 Å", "O2": "2 Zr at 2.10 Å (130° apart) and 2 Pr at 2.62 Å"}, "shortest_distances_of_other_pairs_Å": {"Pr–Pr": 3.81, "Pr–Zr": 3.81, "Zr–Zr": 3.81}, "lowest_mixture_of_other_formulas": [{"formula": "Pr4Zr3O12", "space_group": "P-1", "share_of_atoms": 0.864, "formation_energy_eV_per_atom": -3.679, "structure_is_by_analogy": true}, {"formula": "ZrO2", "space_group": "P2_1/c", "share_of_atoms": 0.136, "formation_energy_eV_per_atom": -3.742, "structure_is_from": "the Materials Project"}], "energy_above_that_mixture_meV_per_atom": -40}, "measured": ["Measured: density 6270 kg/m³.", "Measured: density 6270 kg/m³, or 6.27 g/cm³."], "notes_on_the_results": {"notes": ["Through its 8 O, Pr shares edges with 6 Pr and 6 Zr. Through its 6 O, Zr shares edges with 6 Pr, and corners with 6 Zr (Zr–O–Zr 130°).", "The relaxed crystal is itself among the listed phases, one from the Materials Project, and the Materials Project or the COD lists a sample in its space group.", "No moments survive from a start with parallel spins.", "The band gap is indirect, from X to Γ. The least direct gap lies at Γ."]}, "run_times": {"relaxation_and_ground_state": ["The learned potential PET-OMat, first guess at the structure, which DFT may not use (22 atoms): 9 s on 4 vCPUs (AMD EPYC).", "Our DFT code, r²SCAN single point, 2 runs (22 atoms): 10 s (3×3×3 k-mesh, spin-polarised) and 10 s (5×5×5 k-mesh) on 4 vCPUs (AMD EPYC).", "Our DFT code, r²SCAN relaxation (22 atoms, 3×3×3 k-mesh, 5 steps): 11 s on 4 vCPUs (AMD EPYC).", "Our DFT code, r²SCAN single point with band energies, 2 runs (22 atoms, 3×3×3 k-mesh): 8 s (bands at 5 k-points) and 14 s (bands at 20 k-points) on 4 vCPUs (AMD EPYC).", "Together these used 4.1 vCPU-minutes."]}}